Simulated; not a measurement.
{"formula": "Ag2PuBr6", "space_group": "P2_1/c", "property": "relaxed structure and formation energy", "method": {"name": "r²SCAN+rVV10", "program": "dft", "known_error": "On compounds of Pa to Cm in our tests, with or without rVV10, it missed over 50 measured formation enthalpies by 0.07 to 0.08 eV per atom and 147 volumes by 2.2% on average."}, "notes": ["A learned potential took the relaxation's first steps, and DFT finished it. No distortion of lower symmetry was looked for, except any that an order of spins or orbitals brings, so the crystal may be unstable against one.", "The values with spin–orbit coupling rest on a further run, with no atom moved and the spins started along c. All the others leave it out. With Pa to Cm we haven't tested the coupling's effect on the formation energy against measurement, and it can differ much between functionals and between programs.", "The hull is built from a list of measured and predicted phases of these elements, in the same method. Most of those were relaxed by a learned potential and then loosely by DFT, which in a few left the potential's cell as it was.", "In our tests the cohesive energies of 22 transition metals missed by 0.4 eV per atom on average, and a compound carries its elements' errors in proportion.", "In our tests the cohesive energies of Th to Cm missed by up to 1 eV per atom.", "The density takes Pu's mass number as 244.", "A label such as Br1 counts that element's sites, in the structure's order.", "The formation energy is relative to fcc Ag, distorted δ-Pu (not its usual form, antiferromagnetic in r²SCAN+rVV10, unlike the real metal) and solid Br₂.", "Our list of phases has no other structure of this formula, so none was compared.", "A partly filled 5f shell has several states in r²SCAN, and a calculation can end in one that is up to 0.1 eV per atom above the lowest, with another gap and another ranking of the magnetic orders.", "The moments on plutonium are the spins alone, without the orbital moment, which opposes the spin and is usually as large or larger. The real moments on plutonium, and their order, may be quite different, or they may vanish. With five 5f electrons plutonium's real moment is about 1 μB at most, and with six it is zero, so a larger spin here doesn't mean a larger real moment.", "Plutonium has no stable isotope, so this crystal is radioactive.", "Its two gaps alone don't show whether spin–orbit coupling has inverted the bands.", "r²SCAN+rVV10 can choose the wrong magnetic order, or give one to a crystal that really has none."], "caution": "Some of these results are doubtful; see the notes after them.", "structure": {"cell": {"a": 6.619, "b": 7.371, "c": 12.543, "beta": 122.51}, "sites": [["Ag", "4e", 0.3189, 0.1326, 0.8363], ["Pu", "2a", 0, 0, 0], ["Br", "4e", 0.1001, 0.1732, 0.4329], ["Br", "4e", 0.2388, 0.7002, 0.4134], ["Br", "4e", 0.4061, 0.044, 0.2432]], "relaxed_in": "r²SCAN+rVV10", "before_relaxation": {"source": "a calculated one from the Alexandria database", "space_group": "P2_1/c", "cell": {"a": 6.855, "b": 7.916, "c": 13.442, "beta": 115.73}, "sites": [["Ag", "4e", 0.4119, 0.1003, 0.8919], ["Pu", "2a", 0, 0, 0], ["Br", "4e", 0.1182, 0.2149, 0.4161], ["Br", "4e", 0.2155, 0.7168, 0.4184], ["Br", "4e", 0.364, 0.0322, 0.2047]]}}, "values": {"formation_energy_eV_per_atom": -1.057, "energy_above_hull_meV_per_atom": 19, "cohesive_energy_eV_per_atom": 3.16, "band_gap_eV": 0.14, "gap_is_direct": false, "least_direct_gap_eV": 0.2, "density_g_per_cm3": 6.05, "volume_Å3_per_atom": 28.67, "magnetic_order": "ferromagnetic", "kind_of_order_is_decided_in_this_method": true, "net_moment_μB_per_formula_unit": 4.0, "formation_energy_with_spin_orbit_eV_per_atom": -1.065, "band_gap_with_spin_orbit_eV": 0.42, "dimensions_of_bonding": 3, "is_polar": false, "nearest_neighbours_Å": {"Ag–Br": 2.74, "Pu–Br": 2.75}, "neighbours": {"Ag": "6 Br (5 at 2.74 to 2.97 and 1 at 3.54 Å) [1 more Br at 3.76 Å]", "Pu": "6 Br (2 at 2.75, 2 at 2.78 and 2 at 2.80 Å) [PuBr₆ octahedron, angles 86 to 94°]", "Br1": "1 Ag at 2.74 Å and 1 Pu at 2.75 Å", "Br2": "1 Pu at 2.78 Å and 3 Ag (1 at 2.79, 1 at 2.97 and 1 at 3.54 Å)", "Br3": "1 Pu at 2.80 Å and 2 Ag at 2.82 and 2.85 Å"}, "shortest_distances_of_other_pairs_Å": {"Ag–Pu": 3.78, "Ag–Ag": 3.98}, "lowest_mixture_of_other_formulas": [{"formula": "Ag5Br6", "space_group": "C2/m", "share_of_atoms": 0.489, "formation_energy_eV_per_atom": -0.418, "structure_is_from": "Alexandria"}, {"formula": "PuBr4", "space_group": "C2/c", "share_of_atoms": 0.333, "formation_energy_eV_per_atom": -1.583, "structure_is_by_analogy": true}, {"formula": "PuBr3", "space_group": "C2/m", "share_of_atoms": 0.178, "formation_energy_eV_per_atom": -1.936, "structure_is_from": "the Materials Project"}], "energy_above_that_mixture_meV_per_atom": 19}, "notes_on_the_results": {"notes": ["The crystal's relaxation moved far from the starting structure.", "Through its 6 Br, Ag shares edges with 1 Ag and 3 Pu, and corners with 6 Ag (Ag–Br–Ag 108 to 164°). Through its 6 Br, Pu shares edges with 6 Ag.", "The crystal's strongest bonds, judged by their lengths, formed chains before its relaxation, and now form a three-dimensional network. A bond that joins them, Ag–Br, has shortened from 3.77 to 2.85 Å.", "The band gap is indirect, from a point near k = (0, 0.17, 0) to the zone-boundary point k = (0, 0.5, 0.5). Both edges of the gap belong to the majority spin. The least direct gap within one spin lies at a point near k = (0, 0.22, 0). r²SCAN puts the filled 5f levels of plutonium too high and the empty ones too low, so the real gap may be much wider than r²SCAN's, as it was by 1.5 to 2 eV in our tests of three dioxides. Here k is in the reciprocal axes of the conventional cell."]}, "run_times": {"relaxation_and_ground_state": ["The learned potential PET-OMat, first guess at the structure, which DFT may not use (18 atoms): 10 s on 4 vCPUs (AMD EPYC).", "r²SCAN+rVV10 single point, 22 runs (spin-polarised): from 25 s (18 atoms, 40 k-points, light settings) to 15 min (36 atoms, 48 k-points) on 16 vCPUs, summing to 71 min.", "r²SCAN+rVV10 single point, 3 runs (36 atoms, spin-polarised): from 11 min (48 k-points) to 16 min (45 k-points) on 32 vCPUs (Intel Xeon), summing to 42 min.", "r²SCAN+rVV10 relaxation, 3 runs (spin-polarised): from 2.6 min (18 atoms, 36 k-points, 2 steps) to 16 min (18 atoms, 30 k-points, 27 steps) on 16 vCPUs (AMD EPYC), summing to 23 min.", "r²SCAN+rVV10 relaxation, 2 runs (36 atoms, 24 k-points, spin-polarised, 2 steps): 6.7 to 8.9 min each on 32 vCPUs.", "r²SCAN+rVV10 relaxation, with its SCF unconverged (36 atoms, 24 k-points, spin-polarised): 5.1 min on 16 vCPUs (AMD EPYC).", "r²SCAN+rVV10 single point, with its SCF unconverged (36 atoms, 48 k-points, spin-polarised): 6.2 min on 16 vCPUs (AMD EPYC).", "r²SCAN+rVV10 single point with band energies, 3 runs (18 atoms, spin-polarised): from 4.1 min (24 k-points, bands at 22 k-points) to 10 min (96 k-points, bands at 27 k-points) on 16 vCPUs, summing to 22 min.", "r²SCAN+rVV10+SOC single point with band energies, 2 runs (18 atoms, 24 k-points): 8.6 min (bands at 22 k-points) and 29 min (with a search for the band edges over many further k-points) on 16 vCPUs.", "Together these used 75 vCPU-hours."]}}